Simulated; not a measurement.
{"formula": "Y2RhSn", "space_group": "P4/mmm", "property": "Bader charges", "method": {"name": "r²SCAN, with Bader's analysis of the density", "program": "our DFT code", "known_error": "In our tests on over 100 crystals, our DFT code's and VASP's mean charges of an element differed by 0.01 e in the median, and by about 0.3 e at most, in perchlorates, where our DFT code's match a calculation with all the electrons."}, "notes": ["A Bader charge is not an oxidation state: in a salt it's usually smaller, and in an alloy it also counts how the atoms share the space.", "Our own script averages the atoms' charges, and gives any maximum of the density on a bond between two like atoms of a non-metal or metalloid to those atoms.", "Electrons between the atoms, as in an electride, count as an atom's unless the density has a maximum there.", "The values leave out spin–orbit coupling."], "structure": {"cell": {"a": 3.441, "c": 7.878}, "sites": [["Y", "2g", 0, 0, 0.2153], ["Rh", "1c", 0.5, 0.5, 0], ["Sn", "1d", 0.5, 0.5, 0.5]], "relaxed_in": "r²SCAN", "starting_structure": "a calculated one from the Alexandria database"}, "values": {"mean_charges_e": {"Y": 1.55, "Rh": -1.83, "Sn": -1.27}, "mean_basin_volumes_Å3": {"Y": 16.2, "Rh": 27.1, "Sn": 33.8}}, "ground_state": {"method": "r²SCAN", "program": "our DFT code", "energy_above_hull_meV_per_atom": 107, "magnetic_order": "none"}, "run_times": {"this_property": ["Our DFT code, r²SCAN single point with Bader charges (4 atoms, 2,250 k-points): 28 s on 4 vCPUs (Intel Xeon)."]}}